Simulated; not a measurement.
{"formula": "AgZnGaTe3", "space_group": "Cm", "property": "large polarons", "method": {"name": "r²SCAN+rVV10, by Fröhlich's model and Feynman's solution of it, from the band masses, the Born charges and the vibrations at Γ, with the response to a field in r²SCAN", "program": "dft", "known_error": "In our tests on six simple semiconductors and halides, the electrons' coupling lay within 20% of the value that follows from measurements in five (listed by Devreese, arXiv:cond-mat/0004497) and was half of it in CuCl (whose measured phonon we took from memory), and holes, edges of d or f bands and compounds of Pb, Bi or Po weren't tested."}, "notes": ["Spin–orbit coupling is left out. Where an edge is made of the levels of Te, other than s levels, it can change that carrier's mass severalfold, and the other values change with the mass.", "Masses are in electron masses, at the polar phonons' energy from each band edge, and α is the Fröhlich coupling. The model leaves out short-range forces, which can trap a carrier whatever its α.", "Here k is in the reciprocal vectors of the cell that is given.", "The remaining notes are on the crystal's structure and ground state.", "r²SCAN+rVV10 puts Cu's and Ag's filled d levels too high, so such a compound's gap is typically 0.6 to 1.1 eV too narrow, and can close.", "With spin–orbit coupling a gap in r²SCAN+rVV10 is usually too narrow, so it needn't be nearer the real one than the gap without."], "caution": "Some of these results are doubtful; see the notes after them.", "structure": {"cell": {"a": 14.475, "b": 4.325, "c": 6.264, "beta": 115.54}, "sites": [["Ag", "2a", 0, 0, 0], ["Zn", "2a", 0.3327, 0, 0.3272], ["Ga", "2a", 0.6645, 0, 0.6748], ["Te", "2a", 0.1719, 0, 0.4286], ["Te", "2a", 0.4971, 0, 0.7254], ["Te", "2a", 0.8269, 0, 0.0819]], "relaxed_in": "r²SCAN+rVV10", "starting_structure": "a calculated one, made by putting other elements into a structure from the Materials Project or the Crystallography Open Database and relaxing it with the learned potential PET-OMat"}, "values": {"electron_frohlich_coupling": 0.149, "electron_polaron_binding_meV": 3.6, "electron_polaron_mass_m_e": 0.096, "hole_frohlich_coupling": 0.505, "hole_polaron_binding_meV": 12, "hole_polaron_mass_m_e": null, "mean_longitudinal_polar_phonon_meV": 24}, "ground_state": {"method": "r²SCAN+rVV10", "program": "dft", "energy_above_hull_meV_per_atom": 17, "magnetic_order": "none"}, "notes_on_the_results": {"notes": ["ε∞ is 9.46 and ε₀ is 11.8, and 1/ε∞ − 1/ε₀, as a mean over directions, is 0.0207. The longitudinal polar modes that screen most lie between 17 and 28 meV.", "Electrons, at Γ: the conductivity mass is 0.093, and α uses ⟨√m⟩² = 0.091. Summed over the polar modes, α is 0.15, and with a mean phonon of 24 meV the length √(ħ/2mω) is 41.7 Å. The polaron is bound by 3.6 meV, and its mass is 0.096. Another valley at a point near k = (1.3, 0, −0.32), 0.11 eV further from the gap, is left out.", "Holes, at the zone-boundary point k = (1, 0, 0): the conductivity mass is 0.48, and α uses ⟨√m⟩² = 1.1. Summed over the polar modes, α is 0.51, and with a mean phonon of 24 meV the length √(ħ/2mω) is 11.9 Å. The polaron is bound by 12.3 meV, and its mass is 0.56. With the band's anisotropy, the coupling adds to the polaron's mass, to first order, as α = 0.88 would in a round band. By direction and band, the masses run from about 0.23 to 260 or more, so one mass stands for them only roughly. The conductivity mass and the polaron's mass are unsure, since they depend on how the band is interpolated and averaged between the calculated directions. The band is no ellipsoid, and by a rough estimate its warping could change the polaron's mass by over a fifth. So the polaron's mass counts as no value.", "Each band within 0.12 eV of an edge is calculated out to 0.4 Å⁻¹ from it, and interpolated smoothly between the calculated directions. The conductivity mass is from the carriers' mean squared speed in those bands, by Boltzmann's weights. Their kT is set to two fifths of the phonons' energy, so that a parabolic band's current would be carried at that energy.", "For the coupling and the range of masses, a band is taken as a parabola in each direction, which understates α and the polaron's mass where it flattens further out. Where it doesn't reach the phonons' energy, the parabola is fitted where it comes nearest to that, and is rough. In the coupling, a split-off band counts by its Boltzmann factor at 300 K, or is left out if it's over 0.04 eV away and flat in some direction. A polaron's mass is the conductivity mass times the factor that Feynman's whole solution gives for the ellipsoid that best fits its band.", "With so narrow a calculated gap, ε∞ and a light band's mass can be far off, and the polarons' values with them."]}, "run_times": {"this_property": ["r²SCAN+rVV10 finite-difference Γ-point phonons with their ground state (6 atoms, 192 k-points): 92 s on 16 vCPUs (AMD EPYC).", "r²SCAN DFPT permittivity and Born charges with their ground state (6 atoms, 192 k-points, further k-points of its own for the field's response): 87 s on 16 vCPUs (Intel Xeon).", "r²SCAN+rVV10 single point with band energies, 2 runs (6 atoms, 135 k-points, bands at 105 k-points): 6 to 15 s each on 16 vCPUs.", "r²SCAN+rVV10 single point with band energies, 4 runs (6 atoms, 135 k-points): from 9 s (bands at 10 k-points) to 85 s (bands at 169 k-points) on 4 vCPUs, summing to 1.9 min.", "Together these used 61 vCPU-minutes."]}}